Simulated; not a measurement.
{"formula": "La2PtCu3Sn4", "space_group": "P-4m2", "property": "Bader charges", "method": {"name": "r²SCAN, with Bader's analysis of the density", "program": "our DFT code", "known_error": "In our tests on over 100 crystals, our DFT code's and VASP's mean charges of an element differed by 0.01 e in the median, and by about 0.3 e at most, in perchlorates, where our DFT code's match a calculation with all the electrons."}, "notes": ["Sites are numbered by element in the order of the structure's list, and are given only where an element's atoms differ by 0.05 e or more.", "A Bader charge is not an oxidation state: in a salt it's usually smaller, and in an alloy it also counts how the atoms share the space.", "Our own script averages the atoms' charges, and gives any maximum of the density on a bond between two like atoms of a non-metal or metalloid to those atoms.", "Electrons between the atoms, as in an electride, count as an atom's unless the density has a maximum there.", "The values leave out spin–orbit coupling."], "values": {"mean_charges_e": {"La": 1.55, "Pt": -1.31, "Cu": -0.41, "Sn": -0.14}, "charges_of_unlike_sites_e": {"Cu1": -0.26, "Cu2": -0.48, "Sn1": -0.23, "Sn2": -0.22, "Sn3": -0.05}, "mean_basin_volumes_Å3": {"La": 23.3, "Pt": 24.9, "Cu": 17.0, "Sn": 24.0}}, "structure": {"cell": {"a": 4.554, "c": 10.535}, "sites": [["La", "2g", 0, 0.5, 0.2402], ["Pt", "1a", 0, 0, 0], ["Cu", "1b", 0.5, 0.5, 0], ["Cu", "2g", 0, 0.5, 0.6296], ["Sn", "1c", 0.5, 0.5, 0.5], ["Sn", "1d", 0, 0, 0.5], ["Sn", "2g", 0, 0.5, 0.8713]], "relaxed_in": "r²SCAN", "starting_structure": "a calculated one from the Alexandria database"}, "ground_state": {"method": "r²SCAN", "program": "our DFT code", "energy_above_hull_meV_per_atom": 32, "magnetic_order": "none"}, "run_times": {"this_property": ["Our DFT code, r²SCAN single point with Bader charges (10 atoms, 384 k-points): 49 s on 4 vCPUs (AMD EPYC)."]}}